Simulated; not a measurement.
{"formula": "Sc2PdAg", "space_group": "P4/mmm", "property": "orbital make-up of the electronic states", "method": {"name": "r²SCAN, with Löwdin's projections of the states", "program": "our DFT code", "known_error": "In our tests on 61 crystals, our DFT code and VASP agreed within 0.05 eV on a centre and 1 point on a share nine times in ten, but another choice of orbitals often changes a share by 10 to 60% of itself, and typically moves a centre by 0.1 eV, or by 0.3 for an early metal's d and 0.7 for a metal's p."}, "notes": ["Our DFT code projects the states on free atoms' orbitals, made orthogonal by Löwdin's method, and our own script averages over energy, so counts and shares are approximate.", "A shell's centre is the mean energy of the middle 80% of its filled states, over all its element's atoms, and its marks are the means around their 10% and 90% points. Its count includes its share of the bonds, so a formally empty shell has one too.", "Energies are from the Fermi level, and states are counted down to −12 eV, or −17 for Sc 3d. A shell may have gaps between its marks, so its centre is a mean and needn't be a level. Weight in a distant band can pull a mark far out, and the centre too.", "Densities of states are of both spins, and are converged to about 5%, except beside narrow peaks and in dips. Those at the Fermi level are averaged over about 0.1 eV, so beside a steep edge they take in its tail.", "The rest of the states lies in shells that aren't named, such as most elements' outer s, or in no orbital, as between the atoms. Most metals' empty p shells aren't projected on, so their neighbours' counts and shares take in part of that weight.", "The d shell of Sc is wide enough to take in part of the neighbours' states, so its weight in the filled states and at the Fermi level can be too high."], "caution": "The crystal's structure or ground state is in some doubt; see the notes after the results.", "structure": {"cell": {"a": 3.34, "c": 6.771}, "sites": [["Sc", "2g", 0, 0, 0.2378], ["Pd", "1c", 0.5, 0.5, 0], ["Ag", "1d", 0.5, 0.5, 0.5]], "relaxed_in": "r²SCAN", "starting_structure": "a calculated one, made by putting other elements into a structure from the Materials Project or the Crystallography Open Database and relaxing it with the learned potential PET-OMat"}, "values": {"filled_shells": {"Sc 3d": {"electrons_per_atom": 1.8, "centre_eV": -2.05, "lower_mark_eV": -5.0, "upper_mark_eV": -0.2}, "Pd 4d": {"electrons_per_atom": 9.3, "centre_eV": -3.71, "lower_mark_eV": -4.5, "upper_mark_eV": -2.7}, "Ag 4d": {"electrons_per_atom": 9.7, "centre_eV": -5.34, "lower_mark_eV": -5.8, "upper_mark_eV": -4.5}}, "states_at_the_fermi_level_per_eV_per_atom": 0.71, "mean_states_per_eV_per_atom_in_ranges_from_the_fermi_level": {"−1.5 to 0 eV": 0.52, "−0.3 to 0 eV": 0.72, "0 to 0.3 eV": 0.71, "0 to 1.5 eV": 1.13}, "shares_at_the_fermi_level_percent": {"Sc 3d": 60, "Pd 4d": 7, "Ag 4d": 3, "the rest": 31}, "states_at_the_fermi_level_per_eV_per_atom_of_its_element": {"Sc 3d": 0.85, "Pd 4d": 0.2, "Ag 4d": 0.077}}, "ground_state": {"method": "r²SCAN", "program": "our DFT code", "energy_above_hull_meV_per_atom": 3, "magnetic_order": "none"}, "notes_on_the_results": {"notes": ["Within 1.5 eV of the Fermi level the density of states, per eV and atom and averaged over about 0.1 eV, is highest (1.74) at +0.90 eV. It stays above half of that from +0.33 to +1.08 eV. Within 1.5 eV of the Fermi level it is lowest (0.24) at −1.35 eV.", "The remaining notes are on the crystal's structure and ground state.", "Learned potentials relaxed some other structures of this formula and put them higher, and DFT didn't calculate them, so one may still be lower."]}, "run_times": {"this_property": ["Our DFT code, r²SCAN single point with density of states (4 atoms, 726 k-points, 4,000-point k-mesh for the density of states): 22 s on 4 vCPUs (AMD EPYC)."]}}